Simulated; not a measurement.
{"formula": "MgCd3Te4", "space_group": "I-42m", "property": "pair of antisites", "of": {"defect": "Cd and Mg on each other's sites", "charge": 0}, "method": {"name": "r²SCAN+rVV10 supercell, relaxed in a fixed cell", "program": "dft", "known_error": "It wasn't checked against measurement; in our tests larger cells changed it by up to 0.52 eV, and may change it by more where the two atoms aren't neighbours or leave their sites."}, "notes": ["Two nearby atoms of unlike elements, from among Cd, Mg and Te, were exchanged in a supercell of 64 atoms that repeats every 13.0 Å, and all atoms were relaxed in the fixed cell.", "Only the neutral defect was calculated, though in a crystal with a gap a charged one may cost less.", "An element's sites are numbered in the order in which the structure lists them.", "The values leave out spin–orbit coupling.", "The remaining notes are on the crystal's structure and ground state.", "The gap in r²SCAN+rVV10 is typically 20 to 30% too narrow, by our tests.", "With spin–orbit coupling a gap in r²SCAN+rVV10 is usually too narrow, so it needn't be nearer the real one than the gap without."], "structure": {"cell": {"a": 6.497, "c": 12.993}, "sites": [["Mg", "2a", 0, 0, 0], ["Cd", "2b", 0, 0, 0.5], ["Cd", "4d", 0, 0.5, 0.25], ["Te", "8i", 0.2472, 0.2472, 0.1237]], "relaxed_in": "r²SCAN+rVV10", "starting_structure": "a calculated one from the Alexandria database"}, "values": {"energy_to_exchange_two_nearby_atoms_eV": -0.01}, "ground_state": {"method": "r²SCAN+rVV10", "program": "dft", "energy_above_hull_meV_per_atom": 2, "magnetic_order": "none"}, "notes_on_the_results": {"notes": ["The cheapest pair is Cd2–Mg (4.59 Å), whose exchange takes −0.01 eV. Since that is below zero, the crystal is lower with some atoms exchanged than in this order.", "The mean distance to the atoms that were nearest to each site goes from 2.82 to 2.78 Å with Mg on Cd2's site (4 Te) and from 2.78 to 2.82 Å with Cd on Mg's site (4 Te).", "The crystal's gap in r²SCAN+rVV10 is 1.64 eV, and the swap leaves no level deep in it, and no free electrons or holes.", "A learned potential (PET-OMat) gave DFT its first guesses, and found no other low minimum by pushing the atoms around this pair, leaving aside any in which it goes back. Also relaxed: Cd1–Mg (4.59 Å), at the same energy. Further pairs were relaxed only with that potential, which puts Cd2–Te (2.82 Å), Cd1–Te (2.82 Å) and Mg–Te (2.78 Å) higher, though it can misrank them."]}, "run_times": {"this_property": ["The learned potential PET-OMat, relaxations of a supercell with an antisite pair (64 atoms, 5 defect positions): 35 s on 16 vCPUs (AMD EPYC).", "r²SCAN+rVV10 relaxation in a fixed cell, 3 runs (64 atoms, 4 k-points, 4 steps): 36 to 39 s each on 16 vCPUs (AMD EPYC), summing to 1.9 min.", "r²SCAN+rVV10 single point, 6 runs (64 atoms): from 53 s (4 k-points, spin-polarised) to 97 s (16 k-points) on 16 vCPUs (AMD EPYC), summing to 7.3 min.", "r²SCAN+rVV10 single point, 2 runs (8 atoms): 8 s (32 k-points) and 13 s (128 k-points) on 4 vCPUs (AMD EPYC).", "Together these used 2.6 vCPU-hours.", "Its runs, timed or not, include those on the perfect crystal."]}}